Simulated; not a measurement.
{"step": "Al(CH3)3* → Al(CH3)2* + CH3*", "covered_by": "Me-amd*, 5 in the cell, or 2.5 a nm²", "abbreviations": {"Me-amd": "N,N'-dimethylacetamidinate, C4H9N2"}, "face": "Al₃Sc(111)", "about": "Part of a network of reactions for the thermal atomic layer deposition of Al3Sc on itself. The slab was cut from the crystal at rev-vdW-DF2's lattice (a = 4.094 Å), and is 7.3 Å thick, with its lowest 50% of atoms held and Al and Sc outermost. In rev-vdW-DF2 it had the lowest surface energy of 9 endings of 5 low-index faces that aren't polar, each in its smallest cell, at chemical potentials midway between those of the film's equilibria with its two neighbouring solids. In rev-vdW-DF2's tests of this slab with Cl, CO and an adatom, a finer k-mesh than the energies' moved an energy of adsorption by up to 0.03 eV (2.3%), a wider cell (where the site was the same) by 0.04 eV (2.8%), and more held layers by 0.11 eV (7.6%), where the percentages are of those energies' mean size.", "method": "Plane-wave PAW DFT in our DFT code. rev-vdW-DF2 made the structures and vibrations, from starts that learned potentials proposed, and r²SCAN+rVV10, optB88-vdW and RPBE are single points on those structures. optB88-vdW is close kin to rev-vdW-DF2, so their agreement shows little. RPBE has no dispersion, so it binds large fragments too weakly, to the slab and to each other. A star marks what is adsorbed. Energies are electronic, with no zero-point energy unless they say so. PET-MAD ran with D3 dispersion. The slab is Al84Sc28, with its lowest 56 atoms held, in a cell of 2.03 nm² by 25 Å, with a dipole correction. Its k-mesh is 2×2 shifted for structures and 2×2 shifted for energies, which are extrapolated from a Gaussian smearing of 0.2 eV. Each energy had a search for lower electronic states. rev-vdW-DF2's also tested for a magnet, and the other methods have spin only where it found one. In a bond or a structure the slab's atoms are marked (s) and the layer's (l), and z is from the slab's highest atom under the layer alone. Atoms count as bonded within 1.22 times the sum of their covalent radii plus 0.1 Å, and hollows of different stacking aren't told apart. Wavenumbers are with the slab held still, so by the reduced mass the stretch of a bond to one of its atoms is too low, by up to about half where that atom is much the lighter. The layer is held still too, so the stretch of a heavy atom's bond to one of its light atoms can be several times too low. The layer's copies are spectators, and whatever the equation names is added to them. Every structure has that same count, which stay whole on the slab but are arranged anew, and its energy is taken against the layer alone, as its own search arranged it, which needn't be the lowest way. What is added can squeeze the spectators into the rest of a small cell, which can cost more than on a wide face at this coverage. Only a metal atom that is added, bare or in a complex, may bond to spectators, and not if one of its ligands is their like. Any other bond to one counts as another species, and so as another step. Whether such a layer would form, or last at a process's temperature, isn't tested here. Each reactant and product is at its lowest found, in a cell of its own with the whole layer. But Al(CH3)3* was sought by landing the free molecule, so a lower form may lie behind a barrier. A path may pass through such a form, and the values still count from the given one.", "the_layer_alone_in_rev-vdW-DF2": {"copies_by_their_bonds": {"N to 1 Al; N to 1 Sc": 2, "C to 1 Al and 1 Sc; N to 1 Al and 1 Sc (×2)": 2, "C to 1 Sc; N to 1 Al and 1 Sc (×2)": 1}}, "search": "The learned potential PET-MAD began 18 scans and 40 guesses with the bonds half made, tried tops in 64 further arrangements of the spectators, and refined the lowest. DFT tried 2 of its lowest paths, and a lower one may exist. Moves between sites, of the spectators too, are taken to be faster than the step.", "known_errors": ["Against 15 barriers of small molecules on Ru, Rh, Ir and NiAl, derived from measurements (three are those of functionals that match molecular beams, one of them RPBE), the mean absolute error was 0.41 eV (46% of the mean size) in rev-vdW-DF2, 0.50 (55%) in r²SCAN+rVV10, 0.35 (39%) in optB88-vdW and 0.16 (18%) in RPBE. On average rev-vdW-DF2 put the 7 from the gas 0.56 eV (77%) too low, the 5 splittings on the surface 0.29 eV (31%) too low and the 3 recombinations 0.28 eV (22%) too high. In rev-vdW-DF2, 29 differences between them of over 0.2 eV (0.87 on average) were 58% off, and 86% had the right sign. So rev-vdW-DF2 missed our pass mark (0.2 eV and 25%, with differences under 50% off and 85% right in sign). RPBE met it. Trends between faces are barely tested. No measured case had a halogen, a precursor or a large ligand, or was on Mo or a silicide.", "In all 26 whole reactions that were checked against tabulated enthalpies (of metal halides, carbonyls and RuO₄), all four methods put the way from the gaseous precursor to the film too far uphill, by a mean 1.6 to 1.9 eV a molecule (47% to 57% of the mean size). Their spread doesn't show this error, and how it's shared among the steps is unknown.", "That check is of clean faces. Among spectators only two values were checked, water's binding among O on Ru and CO's barrier to burning among O on Rh (with 0.44 of a layer, against the measured 0.5), and the mean absolute error was 0.18 eV (20% of the mean size) in rev-vdW-DF2, 0.33 (37%) in r²SCAN+rVV10, 0.18 (21%) in optB88-vdW and 0.27 (30%) in RPBE. These are too few for a pass.", "A lower arrangement may exist. A fragment that is no step's reactant has seldom had such a start.", "Of 161 random states and tops on covered faces, a search twice as long from another seed found one lower by over 0.1 eV for 29 (18%), by 1.12 eV at most, and only a higher one for 25. It found one for 1 of the 2 that had none.", "In 14 random cases with no spin in the narrower cells, VASP's r²SCAN+rVV10 gave the saddles' heights over their two ends within 0.008 eV of this program's on average (1.0% of their mean size), and 0.04 eV at worst."], "outcome": "The top is a saddle that was converged on DFT's forces, with a negative curvature along its mode. DFT relaxations from its two sides gave the structures before and after it. Those could stop at 0.05 eV/Å, so either may be a shelf and no true minimum.", "top_above_the_reactants_eV": {"covered": {"rev-vdW-DF2": 0.7, "r²SCAN+rVV10": 0.79, "optB88-vdW": 0.69, "RPBE": 0.36, "range": "0.43 eV, 68% of their mean size (0.10 eV without RPBE)"}, "clean": {"rev-vdW-DF2": 0.21, "r²SCAN+rVV10": 0.16, "optB88-vdW": 0.25, "RPBE": 0.3}}, "top_above_the_free_molecule_eV": {"covered": {"rev-vdW-DF2": -0.32, "r²SCAN+rVV10": -0.29, "optB88-vdW": -0.53, "RPBE": 0.75, "range": "1.28 eV, 271% of their mean size (0.24 eV without RPBE)", "signs": "differ, but only by RPBE's"}, "clean": {"rev-vdW-DF2": -0.86, "r²SCAN+rVV10": -0.99, "optB88-vdW": -0.86, "RPBE": 0.1}}, "top_above_the_products_eV": {"covered": {"rev-vdW-DF2": 0.95, "r²SCAN+rVV10": 1.2, "optB88-vdW": 0.82, "RPBE": -0.48, "range": "1.68 eV, 195% of their mean size (0.38 eV without RPBE)"}, "clean": {"rev-vdW-DF2": 0.57, "r²SCAN+rVV10": 0.58, "optB88-vdW": 0.56, "RPBE": 0.58}}, "reaction_energy_eV": {"covered": {"rev-vdW-DF2": -0.25, "r²SCAN+rVV10": -0.4, "optB88-vdW": -0.13, "RPBE": 0.83, "range": "1.23 eV, 306% of their mean size (0.27 eV without RPBE)", "signs": "differ, but only by RPBE's"}, "clean": {"rev-vdW-DF2": -0.35, "r²SCAN+rVV10": -0.42, "optB88-vdW": -0.3, "RPBE": -0.28}}, "rise_of_the_top_from_the_clean_face_eV": {"rev-vdW-DF2": 0.54, "r²SCAN+rVV10": 0.7, "optB88-vdW": 0.33, "RPBE": 0.65, "range": "0.37 eV, 67% of their mean size (0.37 eV without RPBE)", "signs": "agree"}, "entrance": "PET-MAD pressed the molecule through the layer onto the slab and lifted it off in several ways, and DFT relaxed only the highest point of the lowest one or two, with the height of its centre held and springs that keep its bonds from stretching far, which can raise it. A point whose layer then moved by over 0.8 Å is passed over, so the easiest way in may be lower. It lay 6.0 Å from the slab, and at -0.20 eV against the free molecule in rev-vdW-DF2. So no clear barrier over the gas was seen, but the potential may hide one further in. The layer moved by up to 0.5 Å in that relaxation, so a point further in may lie higher.", "rates": {"about": "By transition-state theory, at kT/h over the highest in free energy of the top and the two sides, with no tunnelling, diffusion or count of equivalent paths. Where two fragments meet, a constant is per site, and is to be multiplied by both coverages. The adsorbate's atoms vibrate harmonically on a rigid slab, with imaginary modes and those under 50 cm⁻¹ raised to that, which understates the entropy of what is loosely bound. They leave out the layer's own vibrations and the entropy of its arrangements.", "°C": [200, 300, 400], "forward": {"rev-vdW-DF2_zero_point_change_to_the_top_eV": 0.02, "rev-vdW-DF2_prefactor_over_the_top_at_300_°C_per_s": "5.9e+11", "log10_rate_constant_per_s": {"rev-vdW-DF2": [4.1, 5.4, 6.4], "r²SCAN+rVV10": [3.1, 4.6, 5.7], "optB88-vdW": [4.2, 5.5, 6.4], "RPBE": [3.9, 5.5, 6.6], "range": [1.1, 0.9, 0.9], "range_without_RPBE": [1.1, 0.9, 0.7]}}, "backward": {"rev-vdW-DF2_zero_point_change_to_the_top_eV": 0.02, "rev-vdW-DF2_prefactor_over_the_top_at_300_°C_per_s": "1.1e+12", "log10_rate_constant_per_s": {"rev-vdW-DF2": [1.7, 3.5, 4.8], "r²SCAN+rVV10": [-0.9, 1.3, 2.9], "optB88-vdW": [3.1, 4.7, 5.8], "RPBE": [13.0, 13.1, 13.1], "range": [13.9, 11.8, 10.2], "range_without_RPBE": [4.0, 3.4, 2.9]}}, "from_the_gas": {"about": "Of an ideal gas that is trapped at every collision, and then either leaves or takes this step, on 15 sites a nm². It assumes a free way to where the path begins, which may be a ready hole in the layer, so the real chance may be orders of magnitude lower.", "collisions_per_site_and_s_at_10_Pa": [9500.0, 8600.0, 8000.0], "log10_chance_per_collision_if_the_way_in_is_free": {"rev-vdW-DF2": [-3.6, -4.1, -4.3], "r²SCAN+rVV10": [-4.0, -4.3, -4.6], "optB88-vdW": [-1.5, -2.3, -2.8], "RPBE": [-19.1, -16.5, -14.7], "range": [17.6, 14.2, 11.9], "range_without_RPBE": [2.5, 2.0, 1.8]}}}, "in_rev-vdW-DF2": {"apart": {"Al(CH3)3*": "Al to 1 Al and 1 Sc; C to 1 Sc", "Al(CH3)2*": "Al to 2 Al and 1 Sc; C to 1 Sc", "CH3*": "C to 1 Al and 1 Sc; H to 1 Sc"}, "along_the_path": {"before": {"eV_against_the_top_on_the_structures_mesh": -0.42, "parting_Al1–C10_Å": 2.0, "bonded": "Al to 1 Al and 1 Sc; C to 1 Sc; H to 1 Sc"}, "top": {"eV_against_the_top_on_the_structures_mesh": 0.0, "parting_Al1–C10_Å": 2.57, "bonded": "Al to 2 Al and 1 Sc; C to 1 Al"}, "after": {"eV_against_the_top_on_the_structures_mesh": -0.17, "parting_Al1–C10_Å": 3.45, "bonded": "Al to 2 Al and 1 Sc; C to 1 Sc; C to 1 Al"}}, "at_the_top": {"bonds_to_the_slab_Å": {"Al1–Al(s)": [2.63, 2.91], "Al1–Sc(s)": [2.87], "C10–Al(s)": [2.11]}, "own_bonds_Å": {"Al1–C2": 1.99, "Al1–C6": 2.0}, "bader_charge_e": -1.0, "bader_charges_e": {"Al1": 1.31, "C2": -0.68, "C6": -0.73, "C10": -0.74}, "work_function_eV": {"the_layer_alone": 2.73, "with_it": 2.68}, "wavenumbers_cm-1": "133i 88 111 123 137 152 167 191 206 247 262 273 368 497 552 594 603 623 640 654 709 1136 1155 1196 1353 1383 1392 1399 1412 1415 2831 2910 2921 2932 2978 2989 2994 3023 3033", "to_the_nearest_spectators_Å": ["H11–H(l) 2.09", "H7–H(l) 2.28", "H3–H(l) 2.28"], "structure_Å": "Al1 0.00 0.00 1.92; C2 -1.29 0.19 3.42; H3 -2.25 0.61 3.08; H4 -1.50 -0.77 3.91; H5 -0.87 0.87 4.18; C6 1.76 0.80 2.44; H7 2.62 0.94 1.76; H8 2.14 0.16 3.25; H9 1.52 1.80 2.85; C10 0.55 -2.43 2.54; H11 1.02 -3.41 2.72; H12 0.99 -1.77 3.30; H13 -0.52 -2.57 2.76; Sc(s) 1.67 0.46 -0.37; Al(s) 0.96 -2.33 0.47; Al(s) -1.07 -0.49 -0.43; H(l) 1.96 -5.06 3.59; H(l) 4.50 1.98 2.55; H(l) -4.28 -0.42 3.16"}}, "notes": ["Some of the clean face's values are from a cell of another width.", "Where a top lies below the reactants or the products, the barrier is only the rise to the higher of those.", "In RPBE the reactant lies above the free molecule at this structure, so barriers and rates from that state mean little there."], "notes_on_the_results": {"doubts": ["The top, with the layer, moves an atom of the slab by about 0.82 Å, so it doesn't simply lie on the face as that was cut."]}, "run_times": ["a search for a fragment's layers with the learned potential PET-MAD (247 atoms): 7,625 s on 16 vCPUs (AMD EPYC).", "anneals by molecular dynamics, and relaxations with a learned potential, and not DFT (187 atoms): 129 s on one shared H100.", "relaxations with a learned potential, and not DFT (187 atoms): 2 s on one shared H100.", "rev-vdW-DF2 relaxation of a slab in our DFT code, 5 runs (187 atoms): 319 to 645 s each on 16 vCPUs (AMD EPYC).", "rev-vdW-DF2 single point on a slab in our DFT code, with a search for lower electronic states, 4 runs (187 to 200 atoms): 49 to 580 s each on 16 vCPUs (AMD EPYC, Intel Xeon).", "a search for a fragment's poses with the learned potential PET-MAD (125 atoms): 1,780 s on 16 vCPUs (AMD EPYC).", "a search for a step's saddles with the learned potential PET-MAD, 2 runs (125 to 200 atoms): 1,200 to 3,198 s each on 16 vCPUs (Intel Xeon).", "a search for a fragment's poses among spectators with the learned potential PET-MAD (200 atoms): 2,837 s on 16 vCPUs (Intel Xeon).", "rev-vdW-DF2 search for a saddle and its ends in our DFT code, with the learned potential PET-MAD choosing the steps (200 atoms): 1,038 s on 16 vCPUs (AMD EPYC).", "r²SCAN+rVV10 single point on a slab in our DFT code, with a search for lower electronic states, 2 runs (187 to 200 atoms): 136 to 503 s each on 16 vCPUs (AMD EPYC, Intel Xeon).", "optB88-vdW single point on a slab in our DFT code, with a search for lower electronic states, 2 runs (187 to 200 atoms): 48 to 100 s each on 16 vCPUs (AMD EPYC).", "RPBE single point on a slab in our DFT code, with a search for lower electronic states, 2 runs (187 to 200 atoms): 47 to 117 s each on 16 vCPUs (Intel Xeon).", "rev-vdW-DF2 force constants of an adsorbate by finite differences in our DFT code, 3 runs (200 atoms): 675 to 826 s each on 16 vCPUs (AMD EPYC)."]}